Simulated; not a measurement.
{"formula": "TlErTe2", "space_group": "R-3m", "property": "band gap", "method": {"name": "HSE06, without phonons or spin–orbit coupling, but for the values that name the coupling", "program": "our DFT code", "known_error": "In our tests on six semiconductors with 4f electrons in the core, HSE06's gap was narrower than the measured one, mostly an edge of absorption, by 0.35 eV on average and by up to 0.6."}, "notes": ["HSE06's band edges were sought on its k-mesh, at points where the ground state's bands lie at or near their edges, and where its own levels pointed to a narrower gap. So a place that symmetry doesn't fix is usually taken from those bands, and is only rough.", "Real 4f levels can lie within the gap, and absorb light below it.", "Coordinates of k are in the reciprocal axes of the conventional cell.", "The remaining notes are on the crystal's structure and ground state.", "Er is calculated as trivalent, with its 4f electrons held in the core, so their moment and levels are left out. Its PAW file is pslibrary's, regenerated with an added f projector that was set by agreement with VASP.", "The ground state's values with spin–orbit coupling are our DFT code's without it, plus the changes that VASP finds in r²SCAN, since our DFT code can't add it with our PAW files that hold 4f electrons in the core."], "caution": "The crystal's structure or ground state is in some doubt; see the notes after the results.", "values": {"band_gap_eV": 0.96, "gap_type": "indirect", "valence_top_at": "zone-boundary point k = (0, 0, 1.5)", "conduction_bottom_at": "near k = (0, 0.45, 1.42)", "least_direct_gap_eV": 2.01, "least_direct_gap_at": "zone-boundary point k = (0, 0, 1.5)", "band_gap_with_spin_orbit_eV": 0.83, "least_direct_gap_with_spin_orbit_eV": 1.79}, "structure": {"cell": {"a": 4.369, "c": 24.278}, "sites": [["Tl", "3a", 0, 0, 0], ["Er", "3b", 0, 0, 0.5], ["Te", "6c", 0, 0, 0.2377]], "relaxed_in": "r²SCAN+rVV10", "starting_structure": "a calculated one from the Materials Project"}, "ground_state": {"method": "r²SCAN+rVV10", "program": "our DFT code", "energy_above_hull_meV_per_atom": 0, "band_gap_eV": 0.75, "band_gap_with_spin_orbit_eV": 0.62, "magnetic_order_without_4f_moments": "none"}, "notes_on_the_results": {"notes": ["The gap with spin–orbit coupling is HSE06's, less the 0.13 eV that the coupling takes from the gap in VASP's r²SCAN on this structure. That is only an estimate, and may be too wide, since VASP's band edges weren't searched for. The least direct gap with it is estimated in the same way. The coupling can't be added in our DFT code, since our PAW files with 4f electrons in the core are only scalar-relativistic.", "The remaining notes are on the crystal's structure and ground state.", "The ground state's band edges weren't searched for again with spin–orbit coupling, so its gap with that may be too wide."]}, "run_times": {"this_property": ["Our DFT code, HSE06 single point with band energies (4 atoms, 108 k-points, bands at 4 k-points): 46 s on 16 vCPUs (AMD EPYC)."]}}